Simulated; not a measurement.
{"formula": "Ba2FeSe3", "space_group": "Pnma", "property": "orbital make-up of the electronic states", "method": {"name": "r²SCAN+rVV10, with Löwdin's projections of the states", "program": "our DFT code", "known_error": "In our tests on 61 crystals, our DFT code and VASP agreed within 0.05 eV on a centre and 1 point on a share nine times in ten, but another choice of orbitals often changes a share by 10 to 60% of itself, and typically moves a centre by 0.1 eV, or by 0.3 for an early metal's d and 0.7 for a metal's p."}, "notes": ["Our DFT code projects the states on free atoms' orbitals, made orthogonal by Löwdin's method, and our own script averages over energy, so counts and shares are approximate.", "A shell's centre is the mean energy of the middle 80% of its filled states, over all its element's atoms, and its marks are the means around their 10% and 90% points. Its count includes its share of the bonds, so a formally empty shell has one too.", "Energies are from the valence-band top, and states are counted down to −12 eV, or −17 for Ba 5p and Se 4p. A shell may have gaps between its marks, so its centre is a mean and needn't be a level. Weight in a distant band can pull a mark far out, and the centre too.", "The shares of the highest filled and the lowest empty state are means over any states that are degenerate with them. Those within 0.3 eV can differ, since a flatter band nearby can outweigh that state.", "The rest of the states lies in shells that aren't named, such as most elements' outer s, or in no orbital, as between the atoms. Most metals' empty p shells aren't projected on, so their neighbours' counts and shares take in part of that weight.", "The empty d shell of Ba is projected on for the shares, and not for the counts.", "The d shell of Ba is wide enough to take in part of the neighbours' states, so its weight in the filled states can be too high.", "These states are calculated without spin–orbit coupling, which would split Ba 5p and Se 4p.", "The remaining notes are on the crystal's structure and ground state.", "r²SCAN's large moments can open a gap in a chalcogenide or pnictide of Fe, Co or Ni that is really a metal, as FeSe is, though a real gap may also be over twice as wide.", "r²SCAN+rVV10 can choose the wrong magnetic order, or give one to a crystal that really has none."], "values": {"filled_shells": {"Ba 5p": {"electrons_per_atom": 6.0, "centre_eV": -13.3, "lower_mark_eV": -14.0, "upper_mark_eV": -12.2}, "Fe 3d": {"electrons_per_atom": 6.4, "centre_eV": -3.31, "lower_mark_eV": -4.6, "upper_mark_eV": -0.6}, "Se 4p": {"electrons_per_atom": 5.3, "centre_eV": -2.72, "lower_mark_eV": -4.4, "upper_mark_eV": -1.5}}, "shares_within_0.3_eV_of_the_valence_band_top_percent": {"Fe 3d": 75, "Se 4p": 16, "Ba 5d": 6, "the rest": 4}, "shares_within_0.3_eV_of_the_conduction_band_bottom_percent": {"Fe 3d": 74, "Se 4p": 12, "Ba 5d": 9, "the rest": 5}, "shares_of_the_highest_filled_state_percent": {"Fe 3d": 71, "Se 4p": 21, "Ba 5d": 3, "the rest": 5}, "shares_of_the_lowest_empty_state_percent": {"Fe 3d": 79, "Ba 5d": 9, "Se 4p": 8, "the rest": 4}}, "structure": {"cell": {"a": 8.944, "b": 4.454, "c": 17.68}, "sites": [["Ba", "4c", 0.0896, 0.25, 0.2091], ["Ba", "4c", 0.2537, 0.25, 0.9537], ["Fe", "4c", 0.1287, 0.25, 0.6346], ["Se", "4c", 0.1744, 0.25, 0.7721], ["Se", "4c", 0.3691, 0.25, 0.5684], ["Se", "4c", 0.4907, 0.25, 0.1049]], "relaxed_in": "r²SCAN+rVV10", "starting_structure": "a calculated one from the Open Quantum Materials Database"}, "ground_state": {"method": "r²SCAN+rVV10", "program": "our DFT code", "energy_above_hull_meV_per_atom": 21, "magnetic_order": "antiferromagnetic"}, "notes_on_the_results": {"notes": ["The highest energy at which Ba 5p holds most of the states is −12.92 eV, with no empty range between that and the next filled states.", "The remaining notes are on the crystal's structure and ground state.", "Another structure of this formula, one from the Materials Project in space group Pnma too but with its atoms arranged differently, lies 5 meV per atom below the crystal."]}, "run_times": {"this_property": ["Our DFT code, r²SCAN+rVV10 single point with density of states, 2 runs (48 atoms, 48 k-points, 196-point k-mesh for the density of states, spin-polarised): 47 to 71 min each on 16 vCPUs (Intel Xeon).", "Of these, the runs added for the analysis of the shells (methods run: r²SCAN+rVV10) used 13 vCPU-hours.", "Of these, the runs added for the analysis of the band edges (methods run: r²SCAN+rVV10) used 19 vCPU-hours.", "A calculation may also rest on runs that weren't added for it."]}}